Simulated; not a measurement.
{"formula": "SrCa(CO3)2", "space_group": "C2/c", "property": "refractive index and optical absorption", "method": {"name": "r²SCAN by independent particles, moved to HSE06's gap, without excitons, local fields, phonons or spin–orbit coupling", "program": "dft", "known_error": "In our tests on 54 crystals with direct gaps over 1.2 eV, it missed the refractive index measured below the gap by 3% on average, while Abbe numbers were about a quarter too high, and absorption near the edge was often only half the measured."}, "notes": ["Local fields, which are strong in a molecule or a molecular ion, would lower the index most along its bonds, and can halve the birefringence, though they hardly changed a carbonate's.", "The onsets share the error of HSE06's gap. In our tests on 19 crystals other than halides to which it gave over 6 eV, HSE06 missed the measured gap, mostly an edge of absorption, by 0.65 eV on average, and was usually too narrow.", "Coordinates of k are in the reciprocal axes of the conventional cell.", "The remaining notes are on the crystal's structure and ground state.", "The gap in r²SCAN is typically 20 to 30% too narrow, by our tests."], "caution": "The crystal's structure or ground state is in some doubt; see the notes after the results.", "values": {"refractive_index_at_long_wavelengths": 1.63, "electronic_permittivity": 2.66, "refractive_index_at_589_nm": 1.65, "refractive_index_at_589_nm_by_polarisation": {"at 29° from c": 1.53, "along b": 1.7, "at 49° from a": 1.7}, "birefringence_at_long_wavelengths": 0.163, "birefringence_at_589_nm": 0.17, "abbe_number": 67, "onset_of_direct_absorption_at_1_per_μm_eV": 7.42, "onset_above_band_gap_eV": 0.68, "onset_of_direct_absorption_at_10_per_μm_eV": 8.26, "direct_absorption_at_589_nm_per_μm": 0, "efficiency_of_an_ideal_solar_cell_0.5_μm_thick_by_direct_absorption_percent": 0.0}, "structure": {"cell": {"a": 8.315, "b": 9.761, "c": 6.556, "beta": 109.87}, "sites": [["Sr", "4e", 0, 0.1485, 0.25], ["Ca", "4e", 0, 0.5958, 0.25], ["C", "8f", 0.2478, 0.1191, 0.7192], ["O", "8f", 0.1062, 0.3807, 0.1269], ["O", "8f", 0.1638, 0.2308, 0.6614], ["O", "8f", 0.1934, 0.0073, 0.6145]], "relaxed_in": "r²SCAN", "starting_structure": "a calculated one from the Alexandria database"}, "ground_state": {"method": "r²SCAN", "program": "dft", "energy_above_hull_meV_per_atom": 15, "magnetic_order": "none"}, "notes_on_the_results": {"notes": ["Every transition is moved up by 1.32 eV, which makes the least direct gap 6.84 eV, as in HSE06. The band gap in HSE06 is 6.75 eV, and without phonons nothing is absorbed between the two.", "The transition across r²SCAN's least direct gap, at a point near k = (0.53, 0, −0.49), is forbidden or nearly so: its Kane energy 2|p|²/m is under 0.01 eV. The first transition at that point whose mean Kane energy is 1 eV or more lies 1.59 eV higher.", "Direct absorption that is under 1 per μm, but can still matter in a thick piece, begins at the least direct gap of 6.84 eV.", "Some polarisation reaches 1 per μm at 7.35 eV, and at 8.06 eV all of them do, a spread of 0.70 eV. The first polarisation lies at 49° from c and the last at 33° from c, 82° apart.", "Up to 14 eV, the mean ε₂, smoothed by 0.1 eV, has a peak of 4.3 at 9.0 eV.", "The remaining notes are on the crystal's structure and ground state.", "Another structure of this formula, one from the Materials Project in space group Pmc2_1, lies 13 meV per atom below the crystal."]}, "run_times": {"this_property": ["HSE06 single point with band energies (20 atoms, 3×3×3 k-mesh, bands at 7 k-points): 26 s on 16 vCPUs (AMD EPYC).", "r²SCAN single point with independent-particle optics, 2 runs (20 atoms, 84 k-points): 31 s (1 k-point for the optics, 60 empty bands) and 10 min (80 empty bands, k·p interpolation between the k-points) on 4 vCPUs (AMD EPYC).", "Together these used 50 vCPU-minutes."]}}